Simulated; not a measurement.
{"formula": "Zr3PdGa3", "space_group": "C2/m", "property": "plasma frequency and Fermi velocity", "method": {"name": "r²SCAN", "program": "The DFT code and BoltzTraP2 26.3.1", "known_error": "In our tests on 28 metals, its plasma frequencies missed the measured ones by 13% in the median and were mostly too high, most of all in the magnets Fe and FeSn, at 1.7 and 2.6 times the measured."}, "notes": ["BoltzTraP2 interpolated the bands from 1796 irreducible k-points. The sums over the Fermi surface are at 300 K, without spin–orbit coupling. The plasma frequency is Drude's, unscreened. All electrons are taken to have one mean free path λ, which isn't calculated. Correlations that make electrons heavier are left out."], "values": {"plasma_frequency_eV": 2.71, "rms_fermi_velocity_1e5_m_per_s": 3.05, "resistivity_times_mean_free_path_1e-16_ohm_m2": 22.6, "lowest_plasma_frequency_eV": 2.27, "highest_plasma_frequency_eV": 2.95, "resistivity_times_mean_free_path_along_best_axis_1e-16_ohm_m2": 19.6, "resistivity_times_mean_free_path_along_worst_axis_1e-16_ohm_m2": 27.9}, "structure": {"cell": {"a": 10.332, "b": 4.017, "c": 13.261, "beta": 109.49}, "sites": [["Zr", "4i", 0.0215, 0, 0.3754], ["Zr", "4i", 0.1087, 0, 0.9216], ["Zr", "4i", 0.237, 0, 0.2254], ["Pd", "4i", 0.2674, 0, 0.6005], ["Ga", "4i", 0.3762, 0, 0.4508], ["Ga", "4i", 0.3848, 0, 0.9266], ["Ga", "4i", 0.479, 0, 0.7717]], "relaxed_in": "r²SCAN", "starting_structure": "a calculated one from the Alexandria database"}, "ground_state": {"method": "r²SCAN", "program": "dft", "energy_above_hull_meV_per_atom": 33, "magnetic_order": "none"}, "notes_on_the_results": {"notes": ["The plasma frequency is 2.95 eV at 10° from a, 2.84 along b and 2.27 at 10° from the normal to the ab plane, with a root mean square of 2.71. On their own k-mesh, these sums have 0.56 states per eV and atom at the Fermi level.", "The resistivity times λ is 19.6 × 10⁻¹⁶ Ω m² at 15° from a, 21.7 along b and 27.9 at 15° from the normal to the ab plane, with a harmonic mean of 22.6."]}, "run_times": {"this_property": ["r²SCAN single point with band energies, 8 runs (14 atoms, 200 k-points): from 19 s (bands at 82 k-points) to 50 s (bands at 898 k-points) on 16 vCPUs (AMD EPYC), summing to 4.9 min.", "BoltzTraP2, band interpolation and Boltzmann transport, 4 runs (14 atoms, 10 bands): from 3 s (82 irreducible k-points) to 15 s (1,796 irreducible k-points) on 4 vCPUs (AMD EPYC), summing to 25 s.", "Together these used 80 vCPU-minutes."]}}